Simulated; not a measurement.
{"formula": "Y3Ni3Cu", "space_group": "Cmcm", "property": "plasma frequency and Fermi velocity", "method": {"name": "r²SCAN", "program": "The DFT code and BoltzTraP2 26.3.1", "known_error": "In our tests on 28 metals, its plasma frequencies missed the measured ones by 13% in the median and were mostly too high, most of all in the magnets Fe and FeSn, at 1.7 and 2.6 times the measured."}, "notes": ["BoltzTraP2 interpolated the bands from 380 irreducible k-points. The sums over the Fermi surface are at 300 K, without spin–orbit coupling. The plasma frequency is Drude's, unscreened. All electrons are taken to have one mean free path λ, which isn't calculated. Correlations that make electrons heavier are left out."], "structure": {"cell": {"a": 4.076, "b": 9.767, "c": 12.967}, "sites": [["Y", "4c", 0, 0.0116, 0.25], ["Y", "8f", 0, 0.294, 0.1027], ["Ni", "4c", 0, 0.7143, 0.25], ["Ni", "8f", 0, 0.4197, 0.5891], ["Cu", "4a", 0, 0, 0]], "relaxed_in": "r²SCAN", "starting_structure": "a calculated one from the Alexandria database"}, "values": {"plasma_frequency_eV": 2.87, "rms_fermi_velocity_1e5_m_per_s": 2.99, "resistivity_times_mean_free_path_1e-16_ohm_m2": 19.6, "lowest_plasma_frequency_eV": 1.77, "highest_plasma_frequency_eV": 4.07, "resistivity_times_mean_free_path_along_best_axis_1e-16_ohm_m2": 10.5, "resistivity_times_mean_free_path_along_worst_axis_1e-16_ohm_m2": 44.0}, "ground_state": {"method": "r²SCAN", "program": "dft", "energy_above_hull_meV_per_atom": 2, "magnetic_order": "none"}, "notes_on_the_results": {"notes": ["The plasma frequency is 4.07 eV along a, 2.26 along b and 1.77 along c, with a root mean square of 2.87. On their own k-mesh, these sums have 0.65 states per eV and atom at the Fermi level.", "The resistivity times λ is 10.5 × 10⁻¹⁶ Ω m² along a, 28.5 along b and 44.0 along c, with a harmonic mean of 19.6."]}, "run_times": {"this_property": ["r²SCAN single point with band energies, 5 runs (14 atoms, 160 k-points): from 14 s (bands at 60 k-points) to 40 s (bands at 320 k-points) on 16 vCPUs (AMD EPYC), summing to 2.4 min.", "BoltzTraP2, band interpolation and Boltzmann transport, 3 runs (14 atoms, 10 bands): from 3 s (60 irreducible k-points) to 5 s (380 irreducible k-points) on 4 vCPUs (AMD EPYC), summing to 11 s.", "Together these used 39 vCPU-minutes."]}}